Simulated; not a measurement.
{"stack_from_the_bottom_up": "Rh(111) | about 7.5 B atoms per nm² | Rh(111)", "subject": "The electrical resistance and the adhesion of a join that holds foreign atoms, such as an etch, a precursor or the air leaves, as at the floor of a via in a chip's wiring.", "series": ["Conductors on both sides of about 7.5 B atoms per nm² (what changes is the conductor)", "B between two crystals of Rh(111) (what changes is its amount)", "About 7.5 foreign atoms per nm² between two crystals of Rh(111) (what changes is their element)"], "method": {"structure": "Plane-wave PAW r²SCAN in our DFT code, at 0 K, with a smooth cutoff centred on 450 eV and no spin–orbit coupling. The slab has 94 atoms and 56 Å², with vacuum beyond it and a dipole correction. Its crystals share one plane lattice, at which each bulk was relaxed along the normal. Each lead's outer planes keep that bulk's spacing, and the upper ones move as one block. The rest was relaxed with 16 k-points in the plane and 0.2 eV of Gaussian smearing, without spin.", "search": "The learned potentials PET-MAD-XS and PET-MAD proposed forms, in 765 relaxations and short anneals. Those varied each crystal's translation and twin, the foreign atoms' places, and the number of each lead's atoms at its face (by whole formula units), which come from or go to its bulk. 4 of 4 independent searches ended within 0.01 J/m² of PET-MAD's lowest. r²SCAN relaxed 15 forms, and the lowest that kept both leads' crystals whole is given. The faces, their orientation and the repeat were chosen, and the foreign atoms were kept at the join and from forming a gas's molecules, so their loss wasn't tried.", "resistance": "Landauer transmission at zero bias between two semi-infinite perfect crystals, from plane-wave PAW DFT in our DFT code, in r²SCAN, PBEsol and LAK (the meta-GGA of Lebeda, Aschebrock and Kümmel), all on one structure. The junction's potential comes from a slab of 184 atoms, with about 15 Å or more of each crystal, k-points that span 38 Å or more, a Gaussian smearing of 0.1 eV and no search for lower electronic states. Each crystal's potential comes from a bulk run of its own. The plane waves fade out smoothly around 450 eV in r²SCAN, 360 eV in PBEsol and 570 eV in LAK. The conductance per area, G, is averaged over the electrons' energies at 300 K, with the atoms at rest, and is summed over 100 inequivalent k-points in r²SCAN, on a fixed mesh of 14×14. With G₁ and G₂ the perfect crystals' ballistic conductances, the specific resistance is 1/G − (1/G₁ + 1/G₂)/2, a formula that takes the arriving electrons' directions to be randomised. 1 fΩ m² is 10⁻¹⁵ Ω m².", "adhesion": "The work of separation is the least that was found for a cut at the join, with the foreign atoms free to take any place on either face, so a fast crack may need more. The leads' atoms only relax after each such move, though that can rebuild a face. None comes from or goes to the bulk on parting, so the faces keep any vacancies of the join. The potentials relaxed 691 partings, and r²SCAN their best 4. Those came from two independent searches, whose works agreed within 0.01 J/m². They tried other places for the foreign atoms only in cuts that ran among them or within about a plane of the nearest, though then from any depth, and only relaxed the other cuts. Since that had left out the weakest of their cuts, two more searches tried other places there too, in 810 partings. r²SCAN relaxed 6 of those, and none was over 0.01 J/m² lower. Each half keeps the stack's plane lattice, and was shaken and relaxed by r²SCAN, with no other search for reconstructions. The energies are single points with 28 k-points and 0.15 eV of smearing, extrapolated to none, each with a search for lower electronic states, which tries other magnetic orders in r²SCAN only. PBEsol and RPBE use r²SCAN's structures, scaled evenly to their own mean volume of the two leads."}, "checks_and_errors": {"resistance": "This method missed its lab check. On sharp joins of 27 pairs of elemental metals, the main method differed from the resistances measured in cold, mostly sputtered multilayers by a factor of 1.8 on average, with 16 too high, and several off by over threefold. A magnet counted by a quarter of the sum of its two spins' resistances. Without the 4 pairs that mix most in those samples the mean factor was 1.6. Where two pairs' measurements differ by over 75%, it ordered them rightly 83% of the time. Through a layer of h-BN it was many orders of magnitude under the one measurement, whose transferred sheet may not have been in clean contact. We found no usable measurement for a conducting liner, a residue or a compound's join. As a second code, SIESTA with TBtrans repeated 88 of our smaller junctions in PBEsol, on the same structures and by the same formula. Of those, 53 had a liner or residue, and 81 were drawn at random. It gave no result on 2 more. It hadn't finished 2 more. Our DFT code's whole resistance differed from SIESTA's by a median 1.9%, and by at most 17%.", "adhesion": "Works of adhesion missed our lab check, on 12 similar pairs, nearly all with Cu. Clean cells at 0 K differed from the measurements, most of which were made hot, by 99% of their size on average (10 too high).", "our_tests_of_these_stacks": "In 12 stacks, longer leads with refined k-points moved the resistance by under 4%, but by 9% through graphene. In eight, denser k-points moved the work by under 1%. The structure is far less sure. Nearly tied forms have differed twofold in resistance. In ten such joins a repeat of 1.6 to 2 times the area, with nearly the same amount, changed the resistance by a median 11% and by up to 33%. It changed the work by a median 11% and by up to 43%, except that the weakest join's doubled. Those changes include any misses of the searches. In 12 drawn at random, a search of twice the effort from another seed ended over 0.01 J/m² lower twice and higher twice, by up to 0.09 J/m² (about 4% of a typical work). ", "limits": "A join with foreign atoms is in the lowest form that was found with the conductors' faces free to rearrange, and not as a process would leave it. Leads of one conductor are aligned or twinned, so their clean join has no ordinary grain boundary and little or no resistance, whereas two conductors' has its own. The repeat is too small for wide islands. Semilocal functionals can make an oxide or a halide conduct too well."}, "layers_in_r²SCAN": {"lower Rh": {"crystal": "fcc", "surface_cells": 9, "principal_strains_in_the_plane_percent": [0.0, 0.0], "strain_along_the_normal_percent": 0.0}, "B": {"atoms": {"B": 4}, "atoms_per_nm2": 7.1, "range_of_their_heights_A": 0.0}, "upper Rh": {"crystal": "fcc", "surface_cells": 9, "principal_strains_in_the_plane_percent": [0.0, 0.0], "strain_along_the_normal_percent": 0.0, "least_angle_between_its_closest_rows_and_those_of_the_crystal_below_deg": 0, "orientation": "the lower lead's, turned by 180° about the normal"}, "the_conductor's_atoms_at_the_join_beyond_two_perfect_faces": 0}, "resistance": {"by_method": {"r²SCAN": {"specific_resistance_fOhm_m2": 0.608, "conductance_per_fOhm_m2": 0.9358, "perfect_crystal's_ballistic_conductance_per_fOhm_m2": 2.17, "percent_of_channels_reflected": 56.9, "change_in_the_resistance_on_every_other_k_point_percent": 3.7}, "PBEsol": {"specific_resistance_fOhm_m2": 0.566, "conductance_per_fOhm_m2": 0.9732, "perfect_crystal's_ballistic_conductance_per_fOhm_m2": 2.17, "percent_of_channels_reflected": 55.1, "change_in_the_resistance_on_every_other_k_point_percent": 5.9}, "LAK": {"specific_resistance_fOhm_m2": 0.639, "conductance_per_fOhm_m2": 0.9174, "perfect_crystal's_ballistic_conductance_per_fOhm_m2": 2.22, "percent_of_channels_reflected": 58.6, "change_in_the_resistance_on_every_other_k_point_percent": 2.2}}, "range_across_methods_as_percent_of_their_mean": 12.0, "what_it_adds_to_a_via_of_10_by_10_nm_in_r²SCAN_ohm": 6.08}, "adhesion": {"the weakest cut": {"work_of_separation_J_m2": {"r²SCAN": 4.05, "PBEsol": 4.49, "RPBE": 3.27}, "B_atoms_on_each_half": {"lower": 0, "upper": 4}, "outer_layers_of_each_relaxed_half_ending_at_its_face": {"lower": "9 Rh / 9 Rh", "upper": "9 Rh / 4 B / 9 Rh"}, "work_functions_of_the_parted_faces_in_r²SCAN_eV": {"lower half": 5.12, "upper half": 4.67}}}, "other_low_forms": [{"r²SCAN_energy_over_the_given_form_J_m2": 0.03, "r²SCAN_specific_resistance_fOhm_m2": 0.589}, {"r²SCAN_energy_over_the_given_form_J_m2": 0.048, "r²SCAN_specific_resistance_fOhm_m2": 0.586}], "with_copper_for_comparison": {"Cu(111) | about 7.5 B atoms per nm² | Cu(111)": {"specific_resistance_fOhm_m2": {"r²SCAN": 0.353, "PBEsol": 0.345, "LAK": 0.369}, "work_of_separation_J_m2": {"r²SCAN": 2.71, "PBEsol": 2.92, "RPBE": 1.92}, "notes": ["On parting, 10 Cu of the leads moved by over 1 Å (up to 1.4), and the work includes whatever that rebuilding gains."]}}, "bonds_and_charges_in_r²SCAN": {"B": {"its_atoms": {"B": {"atoms": 4, "mean_bader_charge_e": 0.29, "mean_hirshfeld_moment_muB": 0.0}}, "their_neighbours": {"B-B": {"shortest_A": 2.75}, "B-Rh": {"shortest_A": 2.07, "within_2.71_A": {"for_each_atom": 6.0, "mean_A": 2.1}}}, "the_leads'_atoms_that_it_touches_beyond_that_range": {"Rh": {"atoms": 18, "mean_bader_charge_e": -0.06, "mean_hirshfeld_moment_muB": -0.01}}}, "the leads' deeper relaxed planes": {"lower Rh": {"Rh": {"atoms": 18, "mean_bader_charge_e": 0.0, "mean_hirshfeld_moment_muB": -0.06}}, "upper Rh": {"Rh": {"atoms": 18, "mean_bader_charge_e": 0.0, "mean_hirshfeld_moment_muB": -0.06}}}, "net_bader_charge_e_per_nm2": {"B": 2.1}}, "notes": ["From the bottom up, the repeat's layers of atoms around the B are 9 Rh / 9 Rh / 4 B / 9 Rh / 9 Rh, with 2.2, 1.4, 1.4 and 2.2 Å between their mean heights. The plane there that the fewest bonds between the leads' atoms cross has 33% as many as in the lower crystal, counting a bond as fading from 2.77 to 3.09 Å.", "r²SCAN found moments of up to 0.3 μB in the stack, 0.6 μB in the lower half and 0.3 μB in the upper half, counting the slab's far faces. The other methods' single points lost them, so those moments may be an artefact of r²SCAN."], "structure": {"about": "The relaxed slab. Its first 18 atoms and its next 18 are perfect crystal, which the lower and the upper lead continue.", "cell_A": [[8.0623, 0.0, 0.0], [-4.0312, 6.9822, 0.0], [0.0, 0.0, 34.0]], "atoms_A": [["Rh", 2.687, 3.103, 8.694], ["Rh", 1.344, 5.431, 8.694], ["Rh", 4.031, 0.776, 8.694], ["Rh", 5.375, 3.103, 8.694], ["Rh", 4.031, 5.431, 8.694], ["Rh", 6.719, 0.776, 8.694], ["Rh", 0.0, 3.103, 8.694], ["Rh", -1.344, 5.431, 8.694], ["Rh", 1.344, 0.776, 8.694], ["Rh", 1.344, 3.879, 6.5], ["Rh", 0.0, 6.206, 6.5], ["Rh", 2.687, 1.552, 6.5], ["Rh", 4.031, 3.879, 6.5], ["Rh", 2.687, 6.206, 6.5], ["Rh", 5.375, 1.552, 6.5], ["Rh", -1.344, 3.879, 6.5], ["Rh", -2.687, 6.206, 6.5], ["Rh", 0.0, 1.552, 6.5], ["Rh", 6.718, 0.776, 24.607], ["Rh", 4.031, 5.431, 24.607], ["Rh", 5.375, 3.103, 24.607], ["Rh", 4.031, 0.776, 24.607], ["Rh", 1.343, 5.431, 24.607], ["Rh", 2.687, 3.103, 24.607], ["Rh", 1.343, 0.776, 24.607], ["Rh", -1.344, 5.431, 24.607], ["Rh", 0.0, 3.103, 24.607], ["Rh", 5.375, 1.552, 26.802], ["Rh", 2.687, 6.207, 26.802], ["Rh", 4.031, 3.879, 26.802], ["Rh", 2.687, 1.552, 26.802], ["Rh", 0.0, 6.207, 26.802], ["Rh", 1.343, 3.879, 26.802], ["Rh", 0.0, 1.552, 26.802], ["Rh", -2.688, 6.207, 26.802], ["Rh", -1.344, 3.879, 26.802], ["Rh", 6.688, 0.775, 15.271], ["Rh", 5.325, 3.081, 15.286], ["Rh", 4.076, 5.398, 15.287], ["Rh", 1.359, 0.749, 15.271], ["Rh", 0.016, 3.128, 15.271], ["Rh", -1.347, 5.481, 15.282], ["Rh", 4.077, 0.753, 15.282], ["Rh", 2.693, 3.157, 15.286], ["Rh", 1.3, 5.402, 15.282], ["Rh", 5.376, 1.557, 13.067], ["Rh", 4.031, 3.879, 13.07], ["Rh", 2.692, 6.203, 13.052], ["Rh", -0.001, 1.552, 13.046], ["Rh", -1.349, 3.878, 13.052], ["Rh", -2.691, 6.205, 13.066], ["Rh", 2.69, 1.558, 13.052], ["Rh", 1.348, 3.877, 13.067], ["Rh", -0.001, 6.207, 13.071], ["Rh", 4.031, 2.328, 10.857], ["Rh", 2.687, 4.654, 10.858], ["Rh", 5.376, -0.002, 10.865], ["Rh", -1.344, 2.329, 10.862], ["Rh", -2.687, 4.655, 10.858], ["Rh", -0.001, -0.002, 10.863], ["Rh", 1.346, 2.327, 10.862], ["Rh", -0.002, 4.654, 10.864], ["Rh", 2.689, 0.001, 10.864], ["Rh", -1.347, 5.481, 18.02], ["Rh", 0.016, 3.128, 18.031], ["Rh", 1.359, 0.749, 18.031], ["Rh", 4.076, 5.399, 18.015], ["Rh", 5.324, 3.081, 18.015], ["Rh", 6.687, 0.775, 18.031], ["Rh", 1.3, 5.402, 18.02], ["Rh", 2.693, 3.157, 18.016], ["Rh", 4.077, 0.753, 18.02], ["Rh", -2.691, 6.205, 20.235], ["Rh", -1.349, 3.878, 20.249], ["Rh", -0.001, 1.552, 20.256], ["Rh", 2.691, 6.203, 20.25], ["Rh", 4.03, 3.879, 20.232], ["Rh", 5.375, 1.557, 20.235], ["Rh", -0.001, 6.207, 20.231], ["Rh", 1.348, 3.877, 20.235], ["Rh", 2.689, 1.558, 20.249], ["Rh", -0.001, -0.002, 22.439], ["Rh", -2.688, 4.655, 22.444], ["Rh", -1.345, 2.329, 22.439], ["Rh", 5.376, -0.001, 22.437], ["Rh", 2.687, 4.654, 22.444], ["Rh", 4.031, 2.328, 22.444], ["Rh", 2.688, 0.002, 22.437], ["Rh", -0.002, 4.655, 22.437], ["Rh", 1.345, 2.328, 22.439], ["B", 2.753, 1.576, 16.651], ["B", -1.397, 3.921, 16.651], ["B", 0.0, 1.55, 16.651], ["B", 2.676, 6.134, 16.651]]}, "run_times": ["r²SCAN relaxation of a bulk crystal, in our DFT code (1 atoms): 4 s on 8 vCPUs (AMD EPYC).", "r²SCAN relaxation of the bulk crystals on their common plane lattice, in our DFT code (1 atoms): 7 s on 8 vCPUs (AMD EPYC).", "search for the stack's forms with the learned potentials PET-MAD-XS and PET-MAD, 4 runs (94 atoms): 1,005 to 1,411 s each on 16 vCPUs (AMD EPYC).", "r²SCAN relaxation of the stack, in our DFT code, 15 runs (91 to 94 atoms): 14 to 25 s each on one H200.", "r²SCAN single point of a strained bulk crystal, in our DFT code (1 atoms): 16 s on 8 vCPUs (AMD EPYC).", "r²SCAN single point, in our DFT code, 5 runs (36 to 94 atoms): 29 to 97 s each on one H200.", "search for the weakest cut with the learned potentials PET-MAD-XS and PET-MAD, 4 runs (94 atoms): 154 to 178 s each on 16 vCPUs (AMD EPYC, Intel Xeon).", "r²SCAN relaxation of one of the parted halves, in our DFT code, 16 runs (36 to 58 atoms): 55 to 314 s each on 16 vCPUs (AMD EPYC, Intel Xeon).", "r²SCAN relaxation of one of the parted halves, in our DFT code, 5 runs (36 to 58 atoms): 10 to 15 s each on one H200.", "r²SCAN single point, in our DFT code (36 atoms): 864 s on 16 vCPUs (AMD EPYC).", "PBEsol relaxation of a bulk crystal, in our DFT code (1 atoms): 9 s on 8 vCPUs (AMD EPYC).", "PBEsol single point, in our DFT code, 3 runs (36 to 94 atoms): 11 to 28 s each on one H200.", "RPBE relaxation of a bulk crystal, in our DFT code (1 atoms): 6 s on 8 vCPUs (AMD EPYC).", "RPBE single point, in our DFT code, 3 runs (36 to 94 atoms): 23 to 27 s each on one H200.", "r²SCAN transmission in our DFT code, 3 runs (184 atoms): 72 to 94 s each on one H200.", "PBEsol transmission in our DFT code (184 atoms): 87 s on one H200.", "LAK transmission in our DFT code (184 atoms): 107 s on one H200."]}